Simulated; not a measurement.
{"formula": "Ca2MgWN4", "space_group": "Pmn2_1", "property": "Seebeck coefficient against doping and temperature", "of": {"carriers": "electrons"}, "method": {"name": "Boltzmann equation at a constant relaxation time, on HSE06's bands with spin–orbit coupling, as our own script fitted them to its levels and r²SCAN's", "program": "The DFT code and BoltzTraP2 26.3.1", "known_error": "In our only tests with gaps over 1 eV in r²SCAN, on three oxides and TiCoSb, whose gaps reach 2.2 eV, it fell short of all 14 measured coefficients, typically by a third."}, "notes": ["BoltzTraP2 interpolated the bands from 151 k-points that symmetry leaves distinct, and misses further points near the edges by about 1 meV.", "Each mass is that of one parabolic band with as many electrons and the same conductivity or Seebeck coefficient.", "The values without an axis are for grains of all orientations side by side.", "While one sign of carrier conducts, the coefficient depends on how the relaxation time changes with energy, and not on its length. The second set of values has scattering in proportion to the density of states, which in doped crystals missed measurements by more, nearly always falling short, and sometimes had the wrong sign.", "The highest power factor is sought among the dopings of 10¹⁷ to 10²¹ per cm³ that give the coefficient the carriers' own sign, and leave the Fermi level within 0.5 eV of the gap.", "Doping only moves the Fermi level in the static crystal's bands, which is crude at 10²¹ per cm³. Phonon drag and polarons are left out, and whether the crystal can be so doped or so heated isn't calculated.", "The remaining notes are on the crystal's structure and ground state.", "The gap in r²SCAN is typically 20 to 30% too narrow, by our tests."], "structure": {"cell": {"a": 7.071, "b": 6.418, "c": 5.427}, "sites": [["Ca", "4b", 0.2471, 0.1762, 0], ["Mg", "2a", 0, 0.3476, 0.4828], ["W", "2a", 0, 0.6616, 0.9754], ["N", "2a", 0, 0.3936, 0.104], ["N", "2a", 0, 0.6379, 0.6376], ["N", "4b", 0.2273, 0.8069, 0.0517]], "relaxed_in": "r²SCAN", "starting_structure": "a calculated one from the Alexandria database"}, "values": {"net_doping_per_cm3": [1e+18, 1e+19, 1e+20, 1e+21], "seebeck_coefficient_microvolt_per_K": {"300 K": [-599, -402, -214, -60], "600 K": [-683, -485, -288, -107], "900 K": [-727, -529, -331, -142]}, "seebeck_coefficient_with_scattering_by_density_of_states_microvolt_per_K": {"300 K": [-529, -335, -168, -45], "600 K": [-642, -444, -253, -86], "900 K": [-692, -494, -298, -114]}, "seebeck_coefficient_by_axis_microvolt_per_K": {"a": {"300 K": [-607, -410, -222, -72], "600 K": [-697, -499, -302, -117], "900 K": [-737, -539, -341, -145]}, "b": {"300 K": [-567, -370, -184, -34], "600 K": [-648, -450, -255, -78], "900 K": [-693, -495, -298, -116]}, "c": {"300 K": [-612, -414, -223, -58], "600 K": [-687, -489, -292, -107], "900 K": [-731, -533, -335, -148]}}, "conductivity_over_relaxation_time_1e18_per_ohm_m_s": {"300 K": [0.017, 0.17, 1.6, 16], "600 K": [0.016, 0.16, 1.6, 15], "900 K": [0.015, 0.15, 1.5, 15]}, "conductivity_over_relaxation_time_by_axis_1e18_per_ohm_m_s": {"a": {"300 K": [0.016, 0.16, 1.5, 17], "600 K": [0.016, 0.16, 1.6, 17], "900 K": [0.016, 0.16, 1.6, 17]}, "b": {"300 K": [0.013, 0.13, 1.1, 7.0], "600 K": [0.0093, 0.093, 0.89, 6.4], "900 K": [0.0076, 0.076, 0.74, 5.8]}, "c": {"300 K": [0.022, 0.22, 2.3, 23], "600 K": [0.023, 0.23, 2.3, 22], "900 K": [0.022, 0.22, 2.2, 21]}}, "fermi_level_above_the_conduction_band_bottom_eV": {"300 K": [-0.11, -0.05, 0.02, 0.16], "600 K": [-0.28, -0.16, -0.04, 0.15], "900 K": [-0.47, -0.29, -0.11, 0.13]}, "conductivity_mass_in_electron_masses": {"300 K": [1.7, 1.7, 1.7, 1.8], "600 K": [1.8, 1.8, 1.8, 1.9], "900 K": [1.8, 1.8, 1.8, 1.9]}, "seebeck_mass_in_electron_masses": {"300 K": [2.3, 2.3, 2.3, 2.0], "600 K": [2.2, 2.2, 2.2, 1.9], "900 K": [2.0, 2.0, 2.0, 1.9]}, "highest_power_factor_over_relaxation_time_1e10_W_per_m_K2_s": {"300 K": 8.6, "600 K": 19, "900 K": 30}, "doping_at_that_power_factor_per_cm3": {"300 K": 3e+20, "600 K": 5e+20, "900 K": 8e+20}, "seebeck_coefficient_at_that_power_factor_microvolt_per_K": {"300 K": -145, "600 K": -158, "900 K": -163}, "gap_of_these_bands_eV": 3.68}, "ground_state": {"method": "r²SCAN", "program": "dft", "energy_above_hull_meV_per_atom": 35, "magnetic_order": "none"}, "notes_on_the_results": {"notes": ["The bands are r²SCAN's, corrected by a fit to HSE06's own levels at 38 k-points. Near the edges the fit misses a point that is left out of it by about 3 meV, on average.", "The bands have a gap of 3.68 eV, against a gap of 2.98 eV in r²SCAN with spin–orbit coupling.", "Within 0.3 eV of their bottom, the conduction bands have minima at a point near k = (0, 0.18, 0) (2 valleys, in one spin–orbit branch) and at a point near k = (0, 0.18, 0) (2 valleys, in one spin–orbit branch, 0.02 eV higher). Here k is in the reciprocal axes of the conventional cell. Valleys with a barrier of under 15 meV between them count as one. Where the coupling parts the spins, a valley that is named for a point may lie beside it."]}, "run_times": {"this_property": ["r²SCAN+SOC single point with band energies, 7 runs (16 atoms, 48 k-points): from 17 s (bands at 5 k-points) to 58 s (bands at 63 k-points) on 16 vCPUs (Intel Xeon), summing to 4.3 min.", "Gaussian-process model of a hybrid's correction to the bands, 3 runs: 1 to 2 s each on 4 vCPUs, summing to 5 s.", "HSE06+SOC single point with band energies, 3 runs (16 atoms, 3×3×3 k-mesh, light settings): from 2.6 min to 2.7 min (both of those: bands at 9 k-points) on 16 vCPUs (Intel Xeon), summing to 8.0 min.", "BoltzTraP2, band interpolation and Boltzmann transport (16 atoms, 28 bands, 151 irreducible k-points): 9 s on 4 vCPUs (AMD EPYC).", "BoltzTraP2, band interpolation and search for valleys (16 atoms, 28 bands, 151 irreducible k-points): 3 s on 4 vCPUs (AMD EPYC).", "Together these used 3.3 vCPU-hours."]}}